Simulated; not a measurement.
{"formula": "Ag3VO4", "space_group": "C2/c", "property": "an insulator's gap by self-consistent GW, with excitons in the screening", "method": {"name": "QSGW with the vertex, starting from the crystal as relaxed in r²SCAN", "program": "VASP 6.6.1; our DFT code", "as_run": ["QSGW with the vertex, by VASP on top of our DFT code's G₀W₀, on the structure that r²SCAN relaxed in our DFT code, without spin–orbit coupling or phonons. Starting from HSE06, the levels and orbitals are iterated in both G and the screening, first plainly and then with the attraction between electrons and holes in the screening."], "in_general": "Quasiparticle self-consistent GW, with a vertex that adds the attraction between electrons and holes to its screening, and so removes most of plain QSGW's excess. A like method missed measured gaps by 0.3 eV on average over 101 crystals (Großmann and colleagues, 2025). Spin–orbit coupling and phonons, which both narrow gaps, are left out. Our DFT code calculates the first step and VASP the further cycles. Our own scripts extrapolate the first step in plane waves and k-points, add the cycles' change, corrected for their coarse mesh, and interpolate onto denser bands.", "caveats": ["The vertex's step is from 9 k-points, with 62 filled bands and 17 empty ones. The numerical error is about ±0.34 eV, its largest part from the vertex's bands and cycles."]}, "notes": ["QSGW with the vertex, by VASP on top of our DFT code's G₀W₀, on the structure that r²SCAN relaxed in our DFT code, without spin–orbit coupling or phonons. Starting from HSE06, the levels and orbitals are iterated in both G and the screening, first plainly and then with the attraction between electrons and holes in the screening.", "The attraction between electrons and holes makes the electrons screen more strongly, and that is what narrows the gap."], "values": {"band_gap_by_QSGW_with_the_vertex_in_eV": null, "least_direct_gap_by_QSGW_with_the_vertex_in_eV": null}, "structure": {"cell": {"a": 10.083, "b": 4.986, "c": 10.202, "beta": 115.64}, "sites": [["Ag", "4a", 0, 0, 0], ["Ag", "8f", 0.2378, 0.4528, 0.0945], ["V", "4e", 0, 0.5358, 0.25], ["O", "8f", 0.0931, 0.3329, 0.3979], ["O", "8f", 0.1207, 0.2653, 0.7127]], "relaxed_in": "r²SCAN", "starting_structure": "a measured one from the Crystallography Open Database"}, "notes_on_the_results": {"notes": ["Band gap by QSGW with the vertex: not settled. It is roughly 2.8 eV, but the error is too large to count it.", "Between the two edge states HSE06 gives a gap of 2.04 eV, one step of GW from it gives 2.41, QSGW gives 2.98 and QSGW with the vertex gives 2.76."]}, "run_times": {"this_calculation": ["Our DFT code, G₀W₀@HSE06 quasiparticle energies with their ground state, 2 runs (16 atoms, 619 bands, 100 eV screening cutoff): 50 s (15 k-points) and 81 s (32 k-points) on 16 vCPUs (Intel Xeon).", "Our DFT code, G₀W₀@r²SCAN quasiparticle energies with their ground state, 3 runs (16 atoms, 4 k-points): from 14 s (619 bands, 100 eV screening cutoff) to 50 s (1,207 bands, 165 eV screening cutoff) on 4 vCPUs (Intel Xeon), summing to 95 s.", "Our DFT code, G₀W₀@r²SCAN quasiparticle energies with their ground state (16 atoms, 4 k-points, 2,295 bands, 260 eV screening cutoff): 99 s on 16 vCPUs (Intel Xeon).", "Our DFT code, r²SCAN single point with band energies, 2 runs (16 atoms, 50 k-points): 6 s (bands at 4 k-points) and 12 s (bands at 11 k-points) on 4 vCPUs."]}}